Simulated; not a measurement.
{"formula": "Ag3InF6", "space_group": "R-3c", "property": "electronic permittivity and Born charges", "method": {"name": "HSE06 perturbation theory, with the ions held, on the structure from r²SCAN", "program": "dft", "known_error": "In our tests of HSE06 on 19 crystals without moments, the electronic permittivity was typically 2% from the measured one, and at worst 35% too low."}, "notes": ["The indices and the reflectance, at normal incidence, hold well below the gap and above the vibrations, and the polarisability is by Clausius and Mossotti's relation. A single permittivity is a mean over directions, and the single index and the reflectance follow from the mean electronic permittivity. The principal indices are listed lowest first, and the birefringence is their spread.", "Tensors have x along a and y in the plane of a and b, and a Born tensor is that of the atom at its site's listed position, with a row for each direction of the field.", "The structure's stability wasn't tested in HSE06.", "The remaining notes are on the crystal's structure and ground state.", "r²SCAN puts Cu's and Ag's filled d levels too high, so such a compound's gap is typically 1 to 2 eV too narrow, and can close."], "caution": "Some of these results are doubtful; see the notes after them.", "structure": {"cell": {"a": 9.885, "c": 11.157}, "sites": [["Ag", "18e", 0.2243, 0, 0.25], ["In", "6b", 0, 0, 0], ["F", "36f", -0.0033, 0.1652, 0.6138]], "relaxed_in": "r²SCAN", "starting_structure": "a calculated one from the Open Quantum Materials Database"}, "values": {"electronic_permittivity": 2.53, "refractive_index": 1.59, "principal_refractive_indices": [1.582, 1.596, 1.596], "birefringence": 0.015, "reflectance_below_the_gap": 0.052, "electronic_polarisability_Å3_per_formula_unit": 12.7, "electronic_permittivity_tensor": [[2.55, 0, 0], [0, 2.55, 0], [0, 0, 2.5]], "born_charges_e": [{"site": "Ag", "mean": 1.34, "tensor": [[1.53, 0, 0], [0, 1.38, -0.07], [0, -0.09, 1.11]]}, {"site": "In", "mean": 3.18, "tensor": [[3.0, 0.09, 0], [-0.09, 3.0, 0], [0, 0, 3.52]]}, {"site": "F", "mean": -1.2, "tensor": [[-1.27, 0.19, 0.1], [0.21, -1.19, -0.14], [0.08, -0.11, -1.14]]}]}, "ground_state": {"method": "r²SCAN", "program": "dft", "energy_above_hull_meV_per_atom": 33, "magnetic_order": "none"}, "notes_on_the_results": {"notes": ["Where the gap without exact exchange is narrow or closed, as it is here, HSE06's electronic permittivity can be far off.", "The remaining notes are on the crystal's structure and ground state.", "Another structure of this formula, one from the Materials Project in space group P2_1/c, lies 20 meV per atom below the crystal."]}, "run_times": {"this_property": ["HSE06 single point (20 atoms, 32 k-points): 18 s on 16 vCPUs (AMD EPYC).", "HSE06 DFPT permittivity and Born charges with their ground state (20 atoms, 32 k-points, further k-points of its own for the field's response): 91 s on 32 vCPUs (AMD EPYC).", "Together these used 53 vCPU-minutes."]}}